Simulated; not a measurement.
{"formula": "SrMg3SiN4", "space_group": "I4_1/a", "property": "relaxed structure and ground state", "method": {"name": "HSE06", "program": "VASP 6.6.1", "in_general": "The crystal is relaxed with density functional theory in VASP, a plane-wave PAW code, using HSE06, a hybrid functional with a quarter of exact exchange at short range, with spin. DFT starts from a learned potential's guess (PET-MAD or PET-OMat) where that lies near the starting structure, and from the starting structure too where the guess goes far. A few collinear magnetic orders are tried wherever a moment survives, and the relaxation keeps the starting symmetry unless such an order lowers it. All this is at 0 K, for perfectly ordered crystals, without zero-point energy, spin–orbit coupling, a Hubbard U or long-range dispersion forces. VASP gives the energies, forces and stresses, and our own optimiser moves the atoms and the cell, with the stress corrected for the finite cutoff."}, "values": {"volume_Å3_per_atom": 12.4, "density_g_per_cm3": 3.64, "formation_energy_eV_per_atom": -1.047, "magnetic_order": "none"}, "structure": {"origin_choice": 2, "cell": {"a": 11.492, "c": 13.516}, "sites": [["Sr", "16f", 0.239, 0.012, 0.3255], ["Mg", "16f", 0.0028, 0.3896, 0.8207], ["Mg", "16f", 0.021, 0.4103, 0.5601], ["Mg", "16f", 0.0265, 0.4044, 0.0621], ["Si", "16f", 0.036, 0.4273, 0.3062], ["N", "16f", 0.0433, 0.0963, 0.4166], ["N", "16f", 0.053, 0.0766, 0.2001], ["N", "16f", 0.0805, 0.0751, 0.6856], ["N", "16f", 0.0939, 0.0858, 0.9488]], "relaxed_in": "HSE06", "starting_structure": "a measured one from the Crystallography Open Database", "before_relaxation": {"space_group": "I4_1/a", "origin_choice": 2, "cell": {"a": 11.495, "c": 13.512}, "sites": [["Sr", "16f", 0.2409, 0.0068, 0.3196], ["Mg", "16f", 0.0063, 0.3931, 0.8193], ["Mg", "16f", 0.0213, 0.4104, 0.5607], ["Mg", "16f", 0.0249, 0.4056, 0.0623], ["Si", "16f", 0.0331, 0.4247, 0.3075], ["N", "16f", 0.0473, 0.0947, 0.4196], ["N", "16f", 0.0554, 0.0783, 0.1985], ["N", "16f", 0.0786, 0.0765, 0.6862], ["N", "16f", 0.0904, 0.0852, 0.9469]]}}, "measured": ["Measured at an unlisted temperature: a = 11.495 Å and c = 13.512 Å (Schmiechen et al., Chemistry of Materials, 2014; COD 4001936). The relaxed volume is the same. In the measured cell, the relaxed fractional coordinates put every atom within 0.11 Å of its measured place."], "notes_on_the_results": {"notes": ["Relaxed SrMg₃SiN₄: space group I4_1/a, 72 atoms in the primitive cell, 12.40 Å³ per atom, 3.64 g/cm³", "Neighbours: Sr has 8 N (7 at 2.63 to 2.98 and 1 at 3.45 Å), 7 Mg at 3.17 to 3.38 Å, 3 Si (1 at 3.20, 1 at 3.21 and 1 at 3.25 Å) and 2 Sr at 3.39 Å [3 more N at 3.70 to 3.81 Å]. Mg1 has 5 N (4 at 2.06 to 2.24 and 1 at 2.77 Å) and 1 Si at 2.75 Å. Mg2 has 4 N at 1.99 to 2.18 Å [MgN₄, with angles of 82 to 125°]. Mg3 has 4 N at 2.06 to 2.23 Å [MgN₄, with angles of 97 to 121°]. Si has 4 N (2 at 1.76, 1 at 1.77 and 1 at 1.78 Å) [SiN₄ tetrahedron, angles 104 to 116°]. N1 has 1 Si at 1.77 Å, 4 Mg (3 at 2.06 to 2.18 and 1 at 2.77 Å) and 2 Sr at 2.74 and 3.45 Å. N2, N3 and N4 have 1 Si at 1.76 to 1.78 Å, 3 Mg at 1.99 to 2.24 Å and 2 Sr at 2.63 to 2.98 Å. The shortest Mg–Mg distance is 2.67 Å and Mg–Si 2.68 Å.", "Formation energy: −1.047 eV per atom, from fcc Sr (space group Fm-3m), hcp Mg (space group P6_3/mmc), Si (space group Fd-3m) and N₂ molecules.", "Magnetism: no moments.", "r²SCAN had relaxed the crystal to 12.45 Å³ per atom.", "Band gap (HSE06): no result, since the search for the band edges couldn't be completed."]}, "run_times": {"this_calculation": ["The learned potential PET-MAD, first guess at the structure, which DFT may not use (72 atoms): 14 s on 4 vCPUs (AMD EPYC).", "The learned potential PET-OMat, finite-difference Hessian to precondition DFT's relaxation, 2 runs (72 atoms): 14 to 25 s each on 4 vCPUs.", "Our DFT code, r²SCAN relaxation (72 atoms, 3×3×3 k-mesh, 5 steps): 62 s on 16 vCPUs (Intel Xeon).", "Our DFT code, r²SCAN relaxation (72 atoms, 1 k-point, 5 steps): 18 s on 4 vCPUs (AMD EPYC)."]}}